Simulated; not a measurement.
{"formula": "CaEuAu2Bi2", "space_group": "P3m1", "property": "relaxed structure and formation energy", "method": {"name": "r²SCAN+rVV10", "program": "our DFT code"}, "notes": ["A learned potential took the relaxation's first steps, and DFT finished it. No distortion of lower symmetry was looked for, except any that an order of spins or orbitals brings, so the crystal may be unstable against one.", "The hull is built from a list of measured and predicted phases of these elements, in the same method. Most of those were relaxed by a learned potential and then loosely by DFT, which in a few left the potential's cell as it was.", "In our tests the cohesive energies of 22 transition metals missed by 0.4 eV per atom on average, and a compound carries its elements' errors in proportion.", "Without spin–orbit coupling, which lowers free atoms of Tl, Pb, Bi and Po, the cohesive energy is too high.", "The states at the Fermi level are averaged over about 0.1 eV.", "A label such as Au1 counts that element's sites, in the structure's order.", "Our list of phases has no other structure of this formula, so none was compared.", "r²SCAN puts Eu's filled 4f levels too high, which narrows the gap of a compound of divalent Eu or closes it, and its volume can be 5% too small."], "caution": "Some of these results are doubtful; see the notes after them.", "values": {"formation_energy_eV_per_atom": -0.787, "energy_above_hull_meV_per_atom": 20, "cohesive_energy_eV_per_atom": 3.68, "band_gap_eV": 0.0, "states_at_fermi_level_per_eV_per_atom": 0.07, "unenhanced_sommerfeld_coefficient_mJ_per_K2_per_mol_of_atoms": 0.17, "density_g_per_cm3": 10.57, "volume_Å3_per_atom": 26.3, "magnetic_order": "ferromagnetic", "kind_of_order_is_decided_in_this_method": false, "net_moment_μB_per_formula_unit": 6.99, "formation_energy_with_spin_orbit_eV_per_atom": -0.768, "band_gap_with_spin_orbit_eV": 0.0, "states_at_fermi_level_with_spin_orbit_per_eV_per_atom": 0.09, "dimensions_of_bonding": 3, "is_polar": true, "nearest_neighbours_Å": {"Au–Bi": 2.86, "Ca–Au": 3.1, "Eu–Au": 3.18}, "neighbours": {"Ca": "6 Au (3 at 3.10 and 3 at 3.68 Å), 6 Bi (3 at 3.27 and 3 at 3.51 Å) and 2 Eu at 3.91 and 3.96 Å", "Eu": "6 Au (3 at 3.18 and 3 at 3.76 Å), 6 Bi (3 at 3.29 and 3 at 3.56 Å) and 2 Ca at 3.91 and 3.96 Å", "Au1": "4 Bi (3 at 2.88 and 1 at 3.12 Å), 3 Ca at 3.10 Å and 3 Eu at 3.76 Å", "Au2": "4 Bi (3 at 2.86 and 1 at 3.31 Å), 3 Eu at 3.18 Å and 3 Ca at 3.68 Å", "Bi1": "4 Au (3 at 2.86 and 1 at 3.12 Å), 3 Ca at 3.27 Å and 3 Eu at 3.56 Å", "Bi2": "4 Au (3 at 2.88 and 1 at 3.31 Å), 3 Eu at 3.29 Å and 3 Ca at 3.51 Å"}, "lowest_mixture_of_other_formulas": [{"formula": "CaAuBi", "space_group": "F-43m", "share_of_atoms": 0.5, "formation_energy_eV_per_atom": -0.794, "structure_is_from": "the Materials Project"}, {"formula": "EuAuBi", "space_group": "F-43m", "share_of_atoms": 0.5, "formation_energy_eV_per_atom": -0.822, "structure_is_by_analogy": true}], "energy_above_that_mixture_meV_per_atom": 20}, "structure": {"cell": {"a": 4.811, "c": 7.871}, "sites": [["Ca", "1a", 0, 0, 0], ["Eu", "1a", 0, 0, 0.4971], ["Au", "1b", "1/3", "2/3", 0.1755], ["Au", "1c", "2/3", "1/3", 0.6934], ["Bi", "1b", "1/3", "2/3", 0.7797], ["Bi", "1c", "2/3", "1/3", 0.2724]], "relaxed_in": "r²SCAN+rVV10", "before_relaxation": {"source": "a calculated one from the Open Quantum Materials Database", "space_group": "P3m1", "cell": {"a": 4.866, "c": 7.817}, "sites": [["Ca", "1a", 0, 0, 0], ["Eu", "1a", 0, 0, 0.4991], ["Au", "1b", "1/3", "2/3", 0.1849], ["Au", "1c", "2/3", "1/3", 0.6853], ["Bi", "1b", "1/3", "2/3", 0.7817], ["Bi", "1c", "2/3", "1/3", 0.2816]]}}, "notes_on_the_results": {"notes": ["The values with spin–orbit coupling rest on a further run, with no atom moved and the spins started along c. All the others leave it out. In our tests on six compounds, our DFT code and VASP differed by 0.01 eV per atom on average in the coupling's effect on the formation energy. The coupling's change in the states at the Fermi level is only rough, above all near a band's edge, since its tetrahedra aren't corrected for the bands' curvature.", "The formation energy is relative to fcc Ca, distorted bcc Eu (antiferromagnetic in r²SCAN+rVV10), fcc Au and rhombohedral Bi.", "The magnetic order is undecided, since the lowest states are too close to rank with confidence.", "Its electrons could fill whole bands, but these overlap the next by at least 0.92 eV.", "r²SCAN+rVV10 can choose the wrong magnetic order in a metal."], "on_the_method": {"known_error": "On compounds with a large volume per atom in our tests, it missed measured formation enthalpies by 0.06 eV per atom and volumes by 1.7% on average. Its competing phases and elements may have used any of our builds. Put on one zero, their energies agreed within 0.13 meV per atom in nine of ten, but about one magnetic run in fifty ended in another state."}}, "run_times": {"relaxation_and_ground_state": ["The learned potential PET-OMat, first guess at the structure, which DFT may not use (6 atoms): 6 s on 4 vCPUs (AMD EPYC).", "Our DFT code, r²SCAN+rVV10 single point, 3 runs (6 atoms, spin-polarised): from 15 s (75 k-points) to 26 s (288 k-points, light settings) on 4 vCPUs (Intel Xeon), summing to 63 s.", "Our DFT code, r²SCAN+rVV10 single point, 6 runs (spin-polarised): from 17 s (6 atoms, 800 k-points) to 35 s (12 atoms, 400 k-points) on 16 vCPUs (Intel Xeon), summing to 2.4 min.", "Our DFT code, r²SCAN+rVV10 relaxation (6 atoms, 288 k-points, spin-polarised, 7 steps): 23 s on 16 vCPUs (Intel Xeon).", "Our DFT code, r²SCAN+rVV10 single point with band energies (6 atoms, 800 k-points, bands at 190 k-points, spin-polarised): 50 s on 16 vCPUs (Intel Xeon).", "Our DFT code, r²SCAN+rVV10 single point with density of states (6 atoms, 144 k-points, 1,152-point k-mesh for the density of states, spin-polarised): 24 s on 16 vCPUs (Intel Xeon).", "Our DFT code, r²SCAN+rVV10+SOC single point with density of states (6 atoms, 144 k-points, 1,152-point k-mesh for the density of states): 77 s on 16 vCPUs (Intel Xeon).", "Together these used 89 vCPU-minutes."]}}